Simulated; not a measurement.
{"formula": "Sr2Al7Sn", "space_group": "P-4m2", "property": "optical response and colour of a metal", "method": {"name": "r²SCAN", "program": "dft", "known_error": "In our tests on 21 metals, its reflectance near 633 nm missed the measured one by 4 percentage points in the median, but by 19 to 28 in copper, TiN and AuAl₂, and in an earlier test by 38 in VN."}, "notes": ["The spectrum is that of independent particles, without local fields or spin–orbit coupling. The free electrons' damping isn't calculated, but taken as 0.1 eV. The transitions between bands are smeared by 0.1 eV, and their lifetimes, which would smooth peaks and dips, are left out.", "A reflectance is a flat surface's at normal incidence, and the colour is that of its mirror reflection in daylight. They and ε are means over polarisations. The film is free-standing and has that mean ε, and the sunlight is AM1.5G. The sphere is far smaller than the wavelength, and a value for a range is a mean over photon energy.", "The lowest plasmon is taken as the first energy at which ε₁ rises through zero with an ε₂ under 2, or under 5 if that zero is sharp. The strongest peak of energy loss can lie far higher. Over 8 eV ε₁ often grazes zero, so the plasmon can be many eV wide, and another zero could have counted. Its energy hasn't been tested against measurement."], "structure": {"cell": {"a": 4.597, "c": 11.046}, "sites": [["Sr", "2g", 0, 0.5, 0.2439], ["Al", "1a", 0, 0, 0], ["Al", "1b", 0.5, 0.5, 0], ["Al", "1c", 0.5, 0.5, 0.5], ["Al", "2g", 0, 0.5, 0.6368], ["Al", "2g", 0, 0.5, 0.8719], ["Sn", "1d", 0, 0, 0.5]], "relaxed_in": "r²SCAN", "starting_structure": "a calculated one from the Alexandria database"}, "values": {"unscreened_plasma_energy_of_free_electrons_eV": 4.84, "least_unscreened_plasma_energy_over_polarisations_eV": 1.96, "polarisation_of_plasmon_and_onset": "across c", "lowest_plasmon_eV": 12.69, "interband_onset_eV": null, "reflectance_percent": {"450 nm": 67, "550 nm": 62, "633 nm": 61, "650 nm": 61}, "permittivity_at_633_nm": {"ε1": 2.4, "ε2": 33}, "interband_ε2": {"0.5 eV": 25, "0.75 eV": 22, "1 eV": 20, "1.25 eV": 21, "1.5 eV": 26, "2 eV": 32, "3 eV": 19, "5 eV": 3.9}, "colour_CIELAB": {"L*": 83, "a*": 1, "b*": -4, "C*": 4}, "sunlight_absorbed_by_an_opaque_piece_percent": 37, "daylight_through_a_10_nm_film_percent": 13, "width_of_hyperbolic_range_eV": 0.2, "absorption_of_a_small_sphere_in_water_um2_per_um3": {"400 to 700 nm": 9.1, "700 to 1350 nm": 4.0}, "mean_interband_ε2_from_800_to_2500_nm": 22}, "ground_state": {"method": "r²SCAN", "program": "dft", "energy_above_hull_meV_per_atom": 51, "magnetic_order": "none"}, "notes_on_the_results": {"notes": ["The free electrons' plasma energy is 4.84 eV (5.8 across c and 2.0 along c). The plasmon is given for light polarised across c, where the crystal conducts best. That polarisation's ε₁ first rises through zero at 1.41 eV, but with an ε₂ of 25 that is too damped to count as a plasmon. The lowest zero that is sharp, or has little loss, is the plasmon at 12.69 eV.", "Up to 8 eV, the mean ε₂ of the transitions between bands has a local peak of 33 at 1.9 eV. For light polarised across c, the ε₂ of the transitions between bands is already over 1 at 0.3 eV, the lowest energy that is looked at, so no onset is given. A clear window, in which it stays under 1 just above the plasmon, is looked for only where the plasmon lies under 5 eV.", "At 633 nm, by axis, ε is −3.0 + 29i across c and 13 + 40i along c.", "The absorption of a small sphere of it in water has no strong, clear peak between 0.5 and 5 eV, but rises to 96 μm² per μm³ by 5 eV. The sphere's plasmon needs ε₁ near −3.5 and a small ε₂.", "From 0.57 eV to 0.77 eV the crystal is hyperbolic: ε₁ is negative for one polarisation and positive for another, and in both larger in size than ε₂. The loss matters least at 0.64 eV, where ε is −62 + 42i across c and 15 + 9.9i along c. Its lower end is set by the positive ε₁, and just beyond it ε is 11 + 12i along c. Its upper end is set by the negative ε₁, and just beyond it ε is −36 + 37i across c."]}, "run_times": {"this_property": ["r²SCAN single point with independent-particle optics (10 atoms, 256 k-points, 128-point k-mesh for the optics, 105 bands, k·p interpolation between the k-points): 83 s on 4 vCPUs (AMD EPYC)."]}}